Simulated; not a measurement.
{"formula": "K2CaCuCl5", "space_group": "Cmc2_1", "property": "relaxed structure and formation energy", "method": {"name": "r²SCAN+rVV10", "program": "dft"}, "notes": ["The hull is built from a list of measured and predicted phases of these elements, in the same method. Most of those were relaxed by a learned potential and then loosely by DFT, which in a few left the potential's cell as it was.", "In our tests the cohesive energies of 22 transition metals missed by 0.4 eV per atom on average, and a compound carries its elements' errors in proportion.", "A label such as K1 counts that element's sites, in the structure's order.", "The formation energy is relative to bcc K, fcc Ca, fcc Cu and Cl₂ molecules.", "Our list of phases has no other structure of this formula, so none was compared.", "r²SCAN binds monovalent Cu in halides too weakly against divalent Cu and the metal, by 0.3 to 0.5 eV for each Cu atom in our tests against measurement. So it makes the real CuCl, CuBr and CuI unstable, and halides with less Cu too stable.", "r²SCAN+rVV10 puts Cu's and Ag's filled d levels too high, so such a compound's gap is typically 1 to 2 eV too narrow, and can close."], "structure": {"cell": {"a": 4.026, "b": 17.697, "c": 12.688}, "sites": [["K", "4a", 0, 0.1127, 0], ["K", "4a", 0, 0.1266, 0.3657], ["Ca", "4a", 0, 0.1996, 0.6744], ["Cu", "4a", 0, 0.4671, 0.2437], ["Cl", "4a", 0, 0.0438, 0.6599], ["Cl", "4a", 0, 0.2958, 0.0291], ["Cl", "4a", 0, 0.3077, 0.3208], ["Cl", "4a", 0, 0.3513, 0.6811], ["Cl", "4a", 0, 0.5023, 0.4129]], "relaxed_in": "r²SCAN+rVV10", "before_relaxation": {"source": "a calculated one from the Alexandria database", "space_group": "Cmc2_1", "cell": {"a": 4.087, "b": 18.471, "c": 13.102}, "sites": [["K", "4a", 0, 0.1115, 0], ["K", "4a", 0, 0.1229, 0.3588], ["Ca", "4a", 0, 0.2015, 0.6663], ["Cu", "4a", 0, 0.4489, 0.2483], ["Cl", "4a", 0, 0.0515, 0.6627], ["Cl", "4a", 0, 0.2952, 0.024], ["Cl", "4a", 0, 0.3076, 0.3094], ["Cl", "4a", 0, 0.3474, 0.6764], ["Cl", "4a", 0, 0.4988, 0.4061]]}}, "values": {"formation_energy_eV_per_atom": -2.105, "energy_above_hull_meV_per_atom": 11, "cohesive_energy_eV_per_atom": 3.74, "band_gap_eV": 2.74, "gap_is_direct": true, "least_direct_gap_eV": 2.74, "density_g_per_cm3": 2.64, "volume_Å3_per_atom": 25.11, "magnetic_order": "none", "dimensions_of_bonding": 3, "is_polar": true, "nearest_neighbours_Å": {"Cu–Cl": 2.23, "Ca–Cl": 2.69, "K–Cl": 3.04}, "neighbours": {"K1": "8 Cl at 3.07 to 3.43 Å", "K2": "7 Cl at 3.04 to 3.26 Å", "Ca": "6 Cl at 2.69 to 2.76 Å [CaCl₆ octahedron, angles 85 to 95°]", "Cu": "4 Cl (1 at 2.23, 2 at 2.29 and 1 at 2.99 Å) [CuCl₄, with angles of 87, 94, 118 and 124°; 1 more Cl at 3.31 Å]", "Cl1": "2 Cu at 2.29 Å (124° apart), 1 Ca at 2.76 Å and 1 K at 3.43 Å", "Cl2": "2 Ca at 2.73 Å (95° apart) and 3 K (2 at 3.20 and 1 at 3.26 Å)", "Cl3": "2 Ca at 2.74 Å, 1 Cu at 2.99 Å and 3 K (1 at 3.26 and 2 at 3.35 Å)", "Cl4": "1 Ca at 2.69 Å and 4 K (2 at 3.11 and 2 at 3.12 Å)", "Cl5": "1 Cu at 2.23 Å and 4 K (2 at 3.04 and 2 at 3.07 Å)"}, "shortest_distances_of_other_pairs_Å": {"Ca–Cu": 3.68, "K–Cu": 3.8}, "lowest_mixture_of_other_formulas": [{"formula": "KCaCl3", "space_group": "Cmcm", "share_of_atoms": 0.556, "formation_energy_eV_per_atom": -2.634, "structure_is_by_analogy": true}, {"formula": "K2Cu2Cl5", "space_group": "Ima2", "share_of_atoms": 0.333, "formation_energy_eV_per_atom": -1.447, "structure_is_from": "Alexandria"}, {"formula": "KCl", "space_group": "Fm-3m", "share_of_atoms": 0.074, "formation_energy_eV_per_atom": -2.288, "structure_is_from": "the Materials Project"}, {"formula": "Cu", "share_of_atoms": 0.037}], "energy_above_that_mixture_meV_per_atom": 11}, "notes_on_the_results": {"notes": ["DFT reaches this structure both by itself and after a learned potential has taken the relaxation's first steps. No distortion of lower symmetry was looked for, except any that an order of spins or orbitals brings, so the crystal may be unstable against one.", "Through its 6 Cl, Ca shares edges with 2 Ca and 2 Cu. Through its 4 Cl, Cu shares edges with 2 Ca, and corners with 2 Cu (Cu–Cl–Cu 124°). That count leaves out K.", "No moments survive from a start with parallel spins.", "The band gap is direct, at Γ."], "on_the_method": {"known_error": "On compounds with a large volume per atom in our tests, it missed measured formation enthalpies by 0.06 eV per atom and volumes by 1.7% on average. Its competing phases and elements may have used any of our builds. Put on one zero, their energies agreed within 0.13 meV per atom in nine of ten, but about one magnetic run in fifty ended in another state."}}, "run_times": {"relaxation_and_ground_state": ["The learned potential PET-MAD, first guess at the structure, which DFT may not use (18 atoms): 12 s on 4 vCPUs (Intel Xeon).", "r²SCAN+rVV10 single point, 2 runs (18 atoms, 20 k-points, spin-polarised): 47 to 50 s each on 4 vCPUs (Intel Xeon).", "r²SCAN+rVV10 single point (18 atoms, 120 k-points): 21 s on 16 vCPUs (Intel Xeon).", "r²SCAN+rVV10 relaxation, 3 runs (18 atoms): from 11 s (20 k-points, 6 steps) to 18 s (24 k-points, 7 steps) on 16 vCPUs, summing to 46 s.", "r²SCAN+rVV10 single point with band energies (18 atoms, 24 k-points, bands at 48 k-points): 39 s on 16 vCPUs (AMD EPYC).", "r²SCAN+rVV10 single point with band energies (18 atoms, 24 k-points, bands at 4 k-points): 37 s on 4 vCPUs (Intel Xeon).", "Together these used 38 vCPU-minutes."]}}